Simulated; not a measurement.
{"property": "capture of carriers at a defect's level", "host": "Hf₀.₅Zr₀.₅O₂ in hafnia's polar orthorhombic form, with Hf and Zr in alternate (001) planes", "formula": "HfZrO4", "space_group": "Pc", "defect": "C on a site of O next to Sc on a site of Hf", "symbol": "C_O–Sc_Hf", "level": "(-2/-3)", "series": ["Capture at the levels of C_O–Sc_Hf in Hf₀.₅Zr₀.₅O₂ in hafnia's polar orthorhombic form, with Hf and Zr in alternate (001) planes", "Capture at the (-2/-3) level of C_O in Hf₀.₅Zr₀.₅O₂ in hafnia's polar orthorhombic form, with Hf and Zr in alternate (001) planes, alone and with a neighbouring defect", "Capture at the (-2/-3) level of Sc_Hf in Hf₀.₅Zr₀.₅O₂ in hafnia's polar orthorhombic form, with Hf and Zr in alternate (001) planes, alone and with a neighbouring defect"], "method": "Every value is calculated by DFT, and not measured, in our plane-wave PAW DFT code. Each is under its method's name: the screened hybrid HSE06; DD-r²SCAN, which is r²SCAN with a share of 1/ε∞ = 0.205 of unscreened exact exchange; the middle-range hybrid HISS; or plain r²SCAN, whose gap is too narrow. The cell has 144 sites, on r²SCAN's lattice, with one mean-value k-point and smooth cutoffs centred on 510 eV (HSE06 and HISS) and 540 eV (DD-r²SCAN and r²SCAN). Each charge's start came from a search of many sites, shapes and spins in r²SCAN and HSE06, on an earlier build. HSE06 relaxed those starts. To find two states that a downhill path joins, one charge's structure is then given the other charge and relaxed. Each method relaxed both states at those spins, and followed each along the line through the minima, with closed shells kept unpolarised. Lower electronic states were searched for at both minima's structures, and not at the other points. The points take a looser SCF tolerance than the default, which moved a test's energy by under 0.2 meV. Where the carrier leaves its orbital on the defect, the difference of the two curves is extended as a straight line. Levels have Kumagai and Oba's correction (Phys. Rev. B 89, 195205), and count from that method's own band edges. The ions beyond the cell are added, as a second vibration that a point charge displaces, to the relaxation energies, Huang–Rhys factors, light, barriers and cross-sections. Cross-sections follow Alkauskas, Yan and Van de Walle (Phys. Rev. B 90, 075202), on each method's anharmonic curves. All take HSE06's electron–phonon coupling with the bands within 26 meV of the edge, uncorrected for the cell's charge, and a point charge's Sommerfeld factor at HSE06's harmonic mean mass. That analysis is by our own code. There is no spin–orbit coupling, dispersion term, vibrational entropy or narrowing of the gap by vibrations.", "lab_check": {"result": "This kind missed most of the marks that were set before it was compared with measurements. Only its levels passed. The figures are HSE06's, mostly for Si, Ge and GaN, and no gate oxide or silicon nitride was checked.", "levels": "Passed in HSE06 and DD-r²SCAN, and missed in the other two. 55 of 57 were found, and missed by 0.13 eV on average (10% of the gap), and by up to 0.67. DD-r²SCAN's missed by 0.13, HISS's by 0.18 and r²SCAN's by 0.28. Differences within a host missed by 0.14 eV, which is 90% of their mean size, though those over 0.2 eV had the right sign in 93% of pairs. The only three in oxides (Ga₂O₃ and ZnO) were all about 0.4 eV too shallow (34 to 71% of their depth). HSE06's gaps of GaN and AlN are 8% too narrow, and the other hybrids' 5 to 16% too wide. Oxides' gaps may be further off.", "relaxation_energies": "Missed. 20 were too large by 0.17 eV on average (53% of the measured mean), as an offset and not a factor, and the other hybrids' were larger still. In GaN about 0.07 eV of that comes from how the measured ones are defined. Changes within a host were good to 28%, and those over 0.1 eV had the right sign in 96% of pairs. Ten phonon energies were 37% too low, largely as they leave out the ions beyond the cell.", "light": "Missed. All 16 energies were too low, by 0.45 eV on average (17%; DD-r²SCAN's missed by 12% and HISS's by 11%) and by up to 1.3 in ZnO, though changes over 0.2 eV within a host all had the right sign. Ten widths in GaN were within 11% on average, but their order was unreliable.", "cross_sections": "Missed badly. 30 of 44 got a value. The 16 that release under three times their relaxation energy were off by a median factor of 10, and by up to 10⁵. The other 14 were off by a median factor of about 6,000, and by up to 10¹⁰ or more, nearly all too low, as were all 7 at attractive centres.", "barriers": "Missed. The cross-sections' own had a value for only 11, which missed by 0.02 eV on average, or as much as their size. Of the 16 classical barriers on the curves, 8 were under 0.1 eV, and the rest were 0.12 to 2.3 eV. So a high barrier or a small cross-section here doesn't show that the real capture is slow."}, "known_error": "A random sample, of 69 levels of 25 defects, was repeated in HSE06 in a cell about twice as large, at one k-point. In gaps over 2 eV the levels moved by 0.3% of the gap on average, the relaxation energies by 1.5% of their mean and the barriers by 5% of theirs. In narrower gaps those were 1.3%, 7% and 27%, the last mostly in a few cases. Cross-sections typically moved under twofold, but at worst by over 10⁵ (in Ge). By the later, fuller set of those repeats, about one in nine distances between the minima, and one in seven Huang–Rhys factors, moved by 10% or more. Searching 26 crossings in all coordinates changed their barriers by about 20% of their mean, and lowered 5 by over 0.1 eV. In a small cell, VASP's HSE06 repeated 172 sums of the two relaxation energies to 0.3% of their mean in the wider gaps, and to 0.5% in the narrower. In one more it ended in another electronic state, and was 55% higher. A barrier that rests on an extended curve is rough. Searching 61 defects again, with three times the random moves, found a lower state at 7 of their 183 stable charges (4%).", "definitions": "Q is the mass-weighted distance along the straight line from the higher charge's minimum (x = 0) to the lower's (x = 1). A charge's relaxation energy is its energy at the other's structure above its own minimum. Its phonon energy is from the cell's curvature along Q about that minimum, and its Huang–Rhys factor counts the phonons in its relaxation. A barrier on the curves is the least classical energy at which the two states meet, with the carrier at its band's edge. Tunnelling or a crossing off the line can make a real activation energy far lower, and a repulsive centre's field adds to it. Marcus's is (released − λ)²/4λ, for the mean relaxation energy λ, where the two are within twofold. A capture is inverted if it releases more than the final charge's relaxation energy. Light's energies are vertical ones, between the level and that band's edge. They're given where they lie in the gap and both charges keep the carrier on the defect, and don't show that it glows. A width is at half height, for a Gaussian. It takes one vibration along the line for all those in the cell, and so is narrower than they would give wherever soft and stiff ones both take part. A cross-section is for direct capture by many phonons alone, into one final structure, and is the coefficient over √(3kT/m), with the density-of-states mass. It leaves out capture through excited or hydrogen-like states, other vibrations, Auger capture and light, so a real one can be far larger. The carrier is taken to be in its band, though many oxides trap holes by themselves. A host's atom between the sites, with an empty site beside it, has sometimes just swung aside by about 1 Å, with its bonds whole. A small v is a vacancy.", "notes_with_values_in_HSE06_unless_they_name_another_method": ["In this host HSE06 traps a hole with no defect, about 0.35 eV from its band's edge. So a defect binds one only by as much as its level is deeper than that.", "Some of these results are doubtful; see the notes after them."], "band_gap_eV": {"HSE06": 5.62, "DD-r²SCAN": 6.33, "HISS": 6.49, "r²SCAN": 4.47}, "level_above_valence_band_eV": {"HSE06": 3.32, "DD-r²SCAN": 3.79, "HISS": 4.08, "r²SCAN": 2.6}, "distance_between_the_minima_u½Å": {"HSE06": 2.24, "DD-r²SCAN": 2.23, "HISS": 2.26, "r²SCAN": 2.18}, "longest_move_of_an_atom_Å": {"HSE06": 0.1, "DD-r²SCAN": 0.1, "HISS": 0.11, "r²SCAN": 0.1}, "part_of_each_relaxation_energy_from_ions_beyond_the_cell_eV": 0.29, "states": [{"charge": -2, "net_spin_μB": 1, "structure_in_HSE06": "One C lies on a 4-fold site of O, with 1 Hf at 2.13 Å, 2 Zr at 2.17 to 2.18 Å, 1 Sc at 2.27 Å and 5 O at 2.57 to 2.76 Å. One Sc lies on a 7-fold site of Hf, with 6 O at 2.08 to 2.40 Å and 1 C at 2.27 Å. Those two atoms are 2.27 Å apart.", "relaxation_energy_eV": {"HSE06": 0.99, "DD-r²SCAN": 1.01, "HISS": 1.06, "r²SCAN": 0.92}, "phonon_energy_meV": {"HSE06": 34, "DD-r²SCAN": 35, "HISS": 35, "r²SCAN": 33}, "Huang_Rhys_factor": {"HSE06": 24.0, "DD-r²SCAN": 24.0, "HISS": 25.0, "r²SCAN": 23.0}}, {"charge": -3, "net_spin_μB": 0, "structure_in_HSE06": "One C lies on a 4-fold site of O, with 2 Zr at 2.07 to 2.10 Å, 1 Hf at 2.08 Å, 1 Sc at 2.15 Å and 3 O at 2.63 to 2.67 Å. One Sc lies on a 7-fold site of Hf, with 1 C at 2.15 Å and 6 O at 2.16 to 2.41 Å. Those two atoms are 2.15 Å apart.", "relaxation_energy_eV": {"HSE06": 0.99, "DD-r²SCAN": 1.01, "HISS": 1.05, "r²SCAN": 0.92}, "phonon_energy_meV": {"HSE06": 35, "DD-r²SCAN": 36, "HISS": 36, "r²SCAN": 34}, "Huang_Rhys_factor": {"HSE06": 23.0, "DD-r²SCAN": 24.0, "HISS": 25.0, "r²SCAN": 22.0}}], "electron_capture": {"reaction": "C_O–Sc_Hf(-2) + e⁻ → C_O–Sc_Hf(-3)", "centre": "repulsive", "energy_released_eV": {"HSE06": 2.3, "DD-r²SCAN": 2.54, "HISS": 2.42, "r²SCAN": 1.87}, "Marcus's_barrier_eV": {"HSE06": 0.44, "DD-r²SCAN": 0.58, "HISS": 0.44, "r²SCAN": 0.25}, "emitted_light_eV": {"HSE06": 1.31, "DD-r²SCAN": 1.53, "HISS": 1.36, "r²SCAN": 0.95}, "its_width_at_0_K_eV": {"HSE06": 0.51, "DD-r²SCAN": 0.51, "HISS": 0.53, "r²SCAN": 0.49}, "absorbed_light_that_frees_the_carrier_eV": {"HSE06": 3.28, "DD-r²SCAN": 3.55, "HISS": 3.48, "r²SCAN": 2.78}, "direct_multiphonon_cross_section_at_300_K_cm²": {"HSE06": 1.5e-23, "DD-r²SCAN": "under 1e-24", "HISS": 1.2e-23, "r²SCAN": 1.1e-21}, "in_HSE06": {"coupling_eV_per_u½Å": 0.0079, "coupling_taken_at": "C_O–Sc_Hf(-3)", "Sommerfeld_factor_at_300_K": 0.0004, "coefficient_at_300_K_cm³_per_s": 1.3e-16, "cross_section_cm²": {"150 K": "under 1e-24", "450 K": 2.7e-22}, "its_activation_energy_near_300_K_eV": 0.18}}, "hole_capture": {"reaction": "C_O–Sc_Hf(-3) + h⁺ → C_O–Sc_Hf(-2)", "centre": "attractive", "energy_released_eV": {"HSE06": 3.32, "DD-r²SCAN": 3.79, "HISS": 4.08, "r²SCAN": 2.6}, "barrier_rests_on_an_extended_curve_in": "HSE06, DD-r²SCAN, HISS and r²SCAN", "Marcus's_barrier_eV": {"HSE06": 1.38, "DD-r²SCAN": 1.92, "HISS": 2.15, "r²SCAN": 0.77}, "emitted_light_eV": {"HSE06": 2.34, "DD-r²SCAN": 2.78, "HISS": 3.01, "r²SCAN": 1.68}, "its_width_at_0_K_eV": {"HSE06": 0.51, "DD-r²SCAN": 0.52, "HISS": 0.53, "r²SCAN": 0.5}, "absorbed_light_that_frees_the_carrier_eV": {"HSE06": 4.31, "DD-r²SCAN": 4.8, "HISS": 5.13, "r²SCAN": 3.52}, "doubts_on_the_cross_section": "In HSE06 the capture releases over three times its relaxation energy, where one vibration gives far too little, and other routes usually take over. The coupling along the line is very weak, as it is where symmetry forbids it, so other vibrations, or a band just past the edge, may carry the capture. An attractive centre often captures much faster through its hydrogen-like states.", "direct_multiphonon_cross_section_at_300_K_cm²": {"HSE06": "under 1e-24", "DD-r²SCAN": "under 1e-24", "HISS": "under 1e-24", "r²SCAN": 6.8e-23}, "in_HSE06": {"coupling_eV_per_u½Å": 0.0016, "coupling_taken_at": "C_O–Sc_Hf(-2)", "Sommerfeld_factor_at_300_K": 27.0}}, "agreement_between_methods": {"the_level_lies": {"in the gap's upper half": "HSE06, DD-r²SCAN, HISS and r²SCAN"}, "the_lower_barrier_on_the_curves_is": {"the electron's": "HSE06, DD-r²SCAN, HISS and r²SCAN"}, "the_electron's_capture_is": {"inverted": "HSE06, DD-r²SCAN, HISS and r²SCAN"}, "the_hole's_capture_is": {"inverted": "HSE06, DD-r²SCAN, HISS and r²SCAN"}, "range_of_λ_among_the_hybrids_as_percent_of_its_mean": 7}, "atoms_in_HSE06": {"orbital_that_takes_the_carrier": "By Löwdin's projections at x = 0.5 and one k-point, which can make like atoms differ, it has 50% on C1 (mostly p), 10% on Zr1 (mostly d), 9% on Sc1 (mostly d) and 6% on Zr2 (mostly d), and 1% on the half of the atoms that is furthest from the defect.", "bonds_and_near_distances_that_change_most_Å_from_-2_to_-3": ["C1–Sc1 2.272 → 2.154", "Zr1–C1 2.169 → 2.069", "O1–Sc1 2.082 → 2.174", "Zr2–C1 2.183 → 2.105", "O10–Hf1 2.198 → 2.276", "Zr2–O9 2.235 → 2.306"], "columns": "atom | place at x = 0, in Å from the defect's middle | move to x = 1, in Å | moments at x = 0 and 1, in μB | Bader charges likewise", "nearest_atoms": ["Sc1 | -0.60 -0.74 -0.61 | 0.04 0.07 0.00 | 0.10 0.00 | 2.13 2.09", "O1 | -1.54 -2.41 -1.43 | -0.01 -0.01 -0.01 | 0.01 0.00 | -1.37 -1.38", "O2 | -0.07 -1.81 1.14 | 0.00 -0.04 -0.01 | 0.01 0.00 | -1.36 -1.35", "Hf1 | 2.01 1.62 -0.73 | -0.05 -0.04 0.06 | 0.03 0.00 | 2.65 2.61", "O3 | -2.10 0.26 0.57 | -0.03 -0.02 0.00 | 0.01 0.00 | -1.38 -1.39", "Zr1 | 1.65 -0.71 1.83 | -0.04 0.06 -0.01 | 0.09 0.00 | 2.58 2.51", "Zr2 | -0.99 1.62 1.82 | 0.09 -0.05 -0.03 | 0.04 0.00 | 2.60 2.55", "O4 | 1.11 -1.79 -1.49 | -0.01 -0.02 -0.04 | 0.00 0.00 | -1.37 -1.38", "O5 | 0.46 0.66 -1.98 | 0.00 0.00 -0.08 | 0.04 0.00 | -1.38 -1.39", "O6 | -2.25 0.34 -1.99 | 0.00 0.01 -0.01 | 0.00 0.00 | -1.38 -1.38", "O7 | 0.43 0.67 3.17 | -0.01 -0.02 0.06 | 0.04 0.00 | -1.38 -1.38", "O8 | 3.33 0.31 0.56 | 0.01 0.02 0.00 | 0.01 0.00 | -1.38 -1.38", "O10 | 3.80 2.67 -1.45 | -0.01 0.00 -0.01 | 0.00 0.00 | -1.38 -1.38"]}, "curves_in_HSE06": {"columns": "x | Q in u½Å | the cell's energy in eV above its own minimum, of C_O–Sc_Hf(-2) | of C_O–Sc_Hf(-3). Brackets mark a point that the curve leaves out, as one charge's electrons are changing their state there or before it, and a dash one that wasn't obtained.", "points": ["-1.99 | -4.45 | 2.594 | (5.444)", "-1.45 | -3.24 | 1.395 | 3.841", "-0.94 | -2.11 | 0.596 | 2.498", "-0.45 | -1.01 | 0.137 | 1.434", "0.00 | 0.00 | 0.000 | 0.699", "0.25 | 0.56 | 0.043 | 0.399", "0.50 | 1.12 | 0.173 | 0.180", "0.75 | 1.68 | 0.391 | 0.046", "1.00 | 2.24 | 0.699 | 0.000", "1.44 | 3.22 | 1.460 | 0.146", "1.89 | 4.22 | (2.509) | 0.609", "2.34 | 5.23 | – | 1.409", "2.80 | 6.26 | – | 2.610"]}, "host_crystal": {"primitive_cell_Å": ["0.0000 5.0511 0.0000", "-0.0077 0.0000 5.0781", "5.2654 0.0000 -0.0080"], "supercell_matrix": [[-2, 1, -1], [1, -2, -1], [-1, -2, 1]], "nearest_image_Å": 12.5, "means_over_directions_in_r²SCAN": {"optical_permittivity": 4.88, "static_permittivity": 23.6, "mean_longitudinal_optical_phonon_meV": 83}, "masses_of_one_band_and_valley_in_HSE06": {"electron": {"density_of_states": 1.8, "harmonic_mean": 1.8}, "hole": {"density_of_states": 2.5, "harmonic_mean": 1.7}}}, "notes_on_the_results": {"notes_with_values_in_HSE06_unless_they_name_another_method": ["C_O–Sc_Hf(-2) is never the lowest charge (a negative U), by at least 0.16 eV: -1 and -3 are equal at 3.48 eV from the valence band's edge, though their lowest states and its own aren't all on one kind of site.", "In the search for starts this pair at -2 and -3 lay above its separated parts at every Fermi level, so there it isn't bound, and would last only while they can't move."]}, "run_times": ["HSE06 relaxation and search for lower electronic states in our DFT code, 3 runs (144 atoms): 29 to 49 s each on one H100.", "HSE06 in our DFT code: both charges' relaxations, the points of both curves, and the searches for lower electronic states (144 atoms): 247 s on one H100.", "HSE06 relaxation of the perfect supercell, and band edges in the primitive cell, in our DFT code (144 atoms): 24 s on one H200.", "HSE06 electron–phonon couplings with the band edges in our DFT code (144 atoms): 150 s on one H100.", "DD-r²SCAN in our DFT code: both charges' relaxations, the points of both curves, and the searches for lower electronic states (144 atoms): 303 s on one H100.", "DD-r²SCAN relaxation of the perfect supercell, and band edges in the primitive cell, in our DFT code (144 atoms): 24 s on one H200.", "HISS in our DFT code: both charges' relaxations, the points of both curves, and the searches for lower electronic states (144 atoms): 357 s on one H100.", "HISS relaxation of the perfect supercell, and band edges in the primitive cell, in our DFT code (144 atoms): 34 s on one H200.", "r²SCAN in our DFT code: both charges' relaxations, the points of both curves, and the searches for lower electronic states (144 atoms): 1,759 s on 32 vCPUs (AMD EPYC 9755).", "r²SCAN relaxation of the perfect supercell, and band edges in the primitive cell, in our DFT code (144 atoms): 17 s on 32 vCPUs (AMD EPYC)."]}